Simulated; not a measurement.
{"formula": "Ba3Lu2O5Te", "space_group": "P4/mmm", "property": "Bader charges", "method": {"name": "r²SCAN, with Bader's analysis of the density", "program": "our DFT code", "known_error": "In our tests on over 100 crystals, our DFT code's and VASP's mean charges of an element differed by 0.01 e in the median, and by about 0.3 e at most, in perchlorates, where our DFT code's match a calculation with all the electrons."}, "notes": ["Sites are numbered by element in the order of the structure's list, and are given only where an element's atoms differ by 0.05 e or more.", "A Bader charge is not an oxidation state: in a salt it's usually smaller, and in an alloy it also counts how the atoms share the space.", "Our own script averages the atoms' charges, and gives any maximum of the density on a bond between two like atoms of a non-metal or metalloid to those atoms.", "The values leave out spin–orbit coupling.", "The remaining notes are on the crystal's structure and ground state.", "The gap in r²SCAN is typically 20 to 30% too narrow, by our tests.", "With spin–orbit coupling a gap in r²SCAN is usually too narrow, so it needn't be nearer the real one than the gap without."], "structure": {"cell": {"a": 4.364, "c": 11.771}, "sites": [["Ba", "1a", 0, 0, 0], ["Ba", "2g", 0, 0, 0.3353], ["Lu", "2h", 0.5, 0.5, 0.1756], ["O", "1c", 0.5, 0.5, 0], ["O", "4i", 0, 0.5, 0.197], ["Te", "1d", 0.5, 0.5, 0.5]], "relaxed_in": "r²SCAN", "starting_structure": "a calculated one, made by putting other elements into a structure from the Materials Project or the Crystallography Open Database and relaxing it with the learned potential PET-OMat"}, "values": {"mean_charges_e": {"Ba": 1.49, "Lu": 2.1, "O": -1.45, "Te": -1.4}, "charges_of_unlike_sites_e": {"Ba1": 1.57, "Ba2": 1.45}, "mean_basin_volumes_Å3": {"Ba": 25.0, "Lu": 12.6, "O": 15.5, "Te": 46.6}}, "ground_state": {"method": "r²SCAN", "program": "our DFT code", "energy_above_hull_meV_per_atom": 0, "magnetic_order": "none"}, "run_times": {"this_property": ["Our DFT code, r²SCAN single point with Bader charges (11 atoms, 196 k-points): 26 s on 4 vCPUs (Intel Xeon)."]}}